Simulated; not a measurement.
{"formula": "Y2AgSi", "space_group": "Amm2", "property": "orbital make-up of the electronic states", "method": {"name": "r²SCAN, with Löwdin's projections of the states", "program": "our DFT code", "known_error": "In our tests on 61 crystals, our DFT code and VASP agreed within 0.05 eV on a centre and 1 point on a share nine times in ten, but another choice of orbitals often changes a share by 10 to 60% of itself, and typically moves a centre by 0.1 eV, or by 0.3 for an early metal's d and 0.7 for a metal's p."}, "notes": ["Our DFT code projects the states on free atoms' orbitals, made orthogonal by Löwdin's method, and our own script averages over energy, so counts and shares are approximate.", "A shell's centre is the mean energy of the middle 80% of its filled states, over all its element's atoms, and its marks are the means around their 10% and 90% points. Its count includes its share of the bonds, so a formally empty shell has one too.", "Energies are from the Fermi level, and states are counted down to −12 eV, or −17 for Y 4d and Si 3p. A shell may have gaps between its marks, so its centre is a mean and needn't be a level. Weight in a distant band can pull a mark far out, and the centre too.", "Densities of states are of both spins, and are converged to about 5%, except beside narrow peaks and in dips. Those at the Fermi level are averaged over about 0.1 eV, so beside a steep edge they take in its tail.", "The rest of the states lies in shells that aren't named, such as most elements' outer s, or in no orbital, as between the atoms. Most metals' empty p shells aren't projected on, so their neighbours' counts and shares take in part of that weight.", "The d shell of Y is wide enough to take in part of the neighbours' states, so its weight in the filled states and at the Fermi level can be too high."], "structure": {"cell": {"a": 4.247, "b": 4.11, "c": 10.911}, "sites": [["Y", "2a", 0, 0, 0], ["Y", "2b", 0.5, 0, 0.2781], ["Ag", "2a", 0, 0, 0.7128], ["Si", "2b", 0.5, 0, 0.557]], "relaxed_in": "r²SCAN", "starting_structure": "a calculated one from the Alexandria database"}, "values": {"filled_shells": {"Y 4d": {"electrons_per_atom": 2.0, "centre_eV": -2.02, "lower_mark_eV": -6.0, "upper_mark_eV": -0.4}, "Ag 4d": {"electrons_per_atom": 9.7, "centre_eV": -5.54, "lower_mark_eV": -5.7, "upper_mark_eV": -5.0}, "Si 3p": {"electrons_per_atom": 3.4, "centre_eV": -2.12, "lower_mark_eV": -4.7, "upper_mark_eV": -0.7}}, "states_at_the_fermi_level_per_eV_per_atom": 0.51, "mean_states_per_eV_per_atom_in_ranges_from_the_fermi_level": {"−1.5 to 0 eV": 0.66, "−0.3 to 0 eV": 0.42, "0 to 0.3 eV": 0.93, "0 to 1.5 eV": 0.71}, "shares_at_the_fermi_level_percent": {"Y 4d": 73, "Si 3p": 6, "Ag 4d": 3, "the rest": 18}, "states_at_the_fermi_level_per_eV_per_atom_of_its_element": {"Y 4d": 0.74, "Ag 4d": 0.058, "Si 3p": 0.12}}, "ground_state": {"method": "r²SCAN", "program": "our DFT code", "energy_above_hull_meV_per_atom": 42, "magnetic_order": "none"}, "notes_on_the_results": {"notes": ["Within 1.5 eV of the Fermi level the density of states, per eV and atom and averaged over about 0.1 eV, is highest (1.10) at +0.25 eV. It stays above half of that from +0.03 to +1.23 eV. Within 1.5 eV of the Fermi level it is lowest (0.42) at −0.15 eV."]}, "run_times": {"this_property": ["Our DFT code, r²SCAN single point with density of states (4 atoms, 9×9×9 k-mesh, 4,624-point k-mesh for the density of states): 15 s on 16 vCPUs (AMD EPYC)."]}}